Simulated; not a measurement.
{"formula": "Ca2MgAg2", "space_group": "P4/mbm", "property": "orbital make-up of the electronic states", "method": {"name": "r²SCAN, with Löwdin's projections of the states", "program": "our DFT code", "known_error": "In our tests on 61 crystals, our DFT code and VASP agreed within 0.05 eV on a centre and 1 point on a share nine times in ten, but another choice of orbitals often changes a share by 10 to 60% of itself, and typically moves a centre by 0.1 eV, or by 0.3 for an early metal's d and 0.7 for a metal's p."}, "notes": ["Our DFT code projects the states on free atoms' orbitals, made orthogonal by Löwdin's method, and our own script averages over energy, so counts and shares are approximate.", "A shell's centre is the mean energy of the middle 80% of its filled states, over all its element's atoms, and its marks are the means around their 10% and 90% points. Its count includes its share of the bonds, so a formally empty shell has one too.", "Energies are from the Fermi level, and states are counted down to −12 eV. A shell may have gaps between its marks, so its centre is a mean and needn't be a level. Weight in a distant band can pull a mark far out, and the centre too.", "Densities of states are of both spins, and are converged to about 5%, except beside narrow peaks and in dips. Those at the Fermi level are averaged over about 0.1 eV, so beside a steep edge they take in its tail.", "The empty d shell of Ca is projected on for the shares, and not for the counts.", "The d shell of Ca is wide enough to take in part of the neighbours' states, so its weight at the Fermi level can be too high."], "caution": "Some of these results are doubtful; see the notes after them.", "values": {"filled_shells": {"Ag 4d": {"electrons_per_atom": 9.9, "centre_eV": -5.21, "lower_mark_eV": -5.7, "upper_mark_eV": -4.8}}, "states_at_the_fermi_level_per_eV_per_atom": 0.52, "mean_states_per_eV_per_atom_in_ranges_from_the_fermi_level": {"−1.5 to 0 eV": 0.38, "−0.3 to 0 eV": 0.44, "0 to 0.3 eV": 0.6, "0 to 1.5 eV": 0.66}, "shares_at_the_fermi_level_percent": {"Ca 3d": 37, "Ag 4d": 2, "the rest": 61}, "states_at_the_fermi_level_per_eV_per_atom_of_its_element": {"Ca 3d": 0.49, "Ag 4d": 0.024}}, "structure": {"cell": {"a": 7.843, "c": 4.193}, "sites": [["Ca", "4g", 0.1723, 0.6723, 0], ["Mg", "2b", 0, 0, 0.5], ["Ag", "4h", 0.3724, 0.8724, 0.5]], "relaxed_in": "r²SCAN", "starting_structure": "a calculated one from the Open Quantum Materials Database"}, "ground_state": {"method": "r²SCAN", "program": "our DFT code", "energy_above_hull_meV_per_atom": 20, "magnetic_order": "none"}, "notes_on_the_results": {"notes": ["Within 1.5 eV of the Fermi level the density of states, per eV and atom and averaged over about 0.1 eV, is highest (0.84) at +0.75 eV. Within 1.5 eV of the Fermi level it is lowest (0.29) at −1.20 eV.", "The rest of the states lies in shells that aren't named, such as most elements' outer s, or in no orbital, as between the atoms. At the Fermi level it is so large that the named shells are a poor description. Most metals' empty p shells aren't projected on, so their neighbours' counts and shares take in part of that weight."]}, "run_times": {"this_property": ["Our DFT code, r²SCAN single point with density of states, 2 runs (10 atoms, 225 k-points, 1,296-point k-mesh for the density of states): 12 to 17 s each on 16 vCPUs (AMD EPYC).", "Of these, the runs added for the analysis of the shells (methods run: r²SCAN) used 4.5 vCPU-minutes.", "Of these, the runs added for the analysis of the Fermi level (methods run: r²SCAN) used 3.2 vCPU-minutes.", "A calculation may also rest on runs that weren't added for it."]}}